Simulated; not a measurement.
{"material": "Fm-3m Ag(111) on Pnma GeSe(100)", "family": "metals on semiconductors and insulators", "design": {"substrate": "GeSe", "film": "Ag", "fit": 1}, "method": "One abrupt interface between two stoichiometric slabs in vacuum, at 0 K, with the film strained to the substrate. Indices are on the axes of each space group's standard setting. Each crystal was relaxed beforehand in r²SCAN+rVV10 in VASP. The learned potential PET-MAD ranked its faces and endings, and with D3 chose the arrangement, and but for magnetic metals and some other magnets set the film's thinning and inner displacements and each slab's far face, which DFT holds as they are. r²SCAN+rVV10 in our DFT code (PAW, 480 eV, dipole correction) relaxed up to 6 Å on each side of the interface, and the same atoms of each slab alone, for up to three pairs of endings. The values are those of the pair with the highest work of separation less the cost of its two cuts, which is the potential's less what the bare slabs gain in DFT. Band edges are those of the unstrained bulk crystals in HSE06, plus any spin–orbit shift from r²SCAN in VASP, lined up by the atoms' potentials in each slab's middle, and followed to the interface along any field there.", "check_against_measurements": {"summary": "The barriers were compared with published measurements on 249 pairs, whatever face was measured and with a pair's two barriers related by its measured gap, and were 0.45 eV off for electrons and 0.53 for holes (root mean square), with the largest misses on wide gaps. Their differences between two substrates under one metal beat predicting none, though for electrons only narrowly without the gaps of over 5 eV, but those between two metals on one substrate didn't: they were 0.44 eV off against 0.38, though 70% of those measured at 0.2 eV or more had the right sign. The works were compared with those of 62 pairs, mostly from liquid drops on ceramics or glass and then raised by 28% (the median by which the solid metals' calculated surface energies exceed their liquids' measured surface tensions), and were 0.76 J/m² too high on average, most of all on nitrides, SiC and diamond, and their differences were worse than predicting none (1.04 against 0.54 J/m²). The dipole is unchecked. Where two metals' barriers were calculated to differ by 0.65 eV or more, the measured difference was typically a third of that, so a ranking of metals is the calculation's, and may not hold in real contacts. The 25 electron barriers that were calculated at 0.6 eV or less, with 1.5 eV or more for holes, were 0.5 eV too low on average. About a fifth of the library was added after this comparison: most of its magnets, ordered alloys and semimetals, every crystal of over 24 atoms, and those with Pr, Nd or a noble gas. Eleven electron barriers with those metals, seven of them Cr's, were then 0.77 eV off, or 0.43 without Cr on BN, which was 2.2 eV too low. Three more were stopped unfinished.", "properties": {"electron barrier": {"bar": "missed, with an error in a change of substrate of 0.63 eV, against a bar of 0.40 and 1.31 for predicting no change", "least_change_taken_as_resolved": "0.65 eV"}, "hole barrier": {"bar": "missed, with an error in a change of substrate of 0.80 eV, against a bar of 0.40 and 1.71 for predicting no change", "least_change_taken_as_resolved": "0.8 eV"}}, "failed": {"a barrier's change between two metals on one substrate": "an error of 0.44 eV, against a bar of 0.40 and 0.38 for predicting no change", "work of separation": "an error in a change of 1.04 J/m², against a bar of 0.45 and 0.54 for predicting no change"}}, "warnings": ["Nothing tests how far the two crystals would react in time, or whether this interface could be grown. Other faces, endings or oxygen contents can give very different values."], "caution": "Some of these results are doubtful; see the notes after them.", "substrate": {"formula": "GeSe", "space_group": "Pnma", "lattice_lengths_A": [10.904, 3.785, 4.571], "face": "(100)", "cells_in_the_ending": 1, "outer_planes_before_relaxing": "GeSe, GeSe at 2.6 Å", "on_the_relaxed_bare_face": "each element's outermost atom lies at a depth of 0.0 Å for Ge and 0.2 Å for Se", "hse06_gap_eV": 1.33, "r2scan_rvv10_gap_without_spin_orbit_coupling_eV": 1.04, "spin_orbit_coupling_included": true, "bare_ionisation_energy_eV": 4.97, "bare_electron_affinity_eV": 3.64}, "film": {"formula": "Ag", "space_group": "Fm-3m", "lattice_lengths_A": [4.083, 4.083, 4.083], "face": "(111)", "cells_in_the_ending": 1, "outer_planes_before_relaxing": "Ag, Ag at 2.4 Å", "note": "The lattice lengths are the unstrained crystal's, and the bare levels the strained film's.", "bare_work_function_eV": 4.51}, "fit": "12 cells of Ag(111) on 5 of GeSe(100), with [10-1] along [011], in 86.5 Å² and 160 atoms; the film is strained by +2.9% and −2.9% in the plane and +0.2% along its normal", "values": {"electron_barrier_eV": 0.65, "hole_barrier_eV": 0.68, "work_of_separation_J_per_m2": 0.9, "shortest_distance_across_A": 2.65, "interface_dipole_eV": 0.22}, "standard_errors": {}, "definitions": {"electron_barrier_eV": "The substrate's conduction edge less the Fermi level.", "hole_barrier_eV": "The Fermi level less the substrate's valence edge.", "work_of_separation_J_per_m2": "The energy to part the interface into two relaxed slabs, with the film still strained.", "shortest_distance_across_A": "The shortest distance between an atom of the substrate and one of the film.", "interface_dipole_eV": "How far joining raises the film's levels against the substrate's, from where a common vacuum level puts them."}, "search": ["the learned potential PET-MAD, with D3's dispersion, relaxed 32 placings, and has a work of separation of 0.95 J/m² for this one", "GeSe ends, before relaxing and in one cell of its face, in GeSe, GeSe at 2.6 Å"], "other_endings": [], "bonding": "shortest distance across 2.65 Å (Ag–Ge, the film's atom first); contacts within 1.17 times their covalent radii and 0.7 Å of both atoms' shortest: Ag–Ge 8.1 per nm² at 2.65–3.04 Å, Ag–Se 5.8 per nm² at 2.87–3.09 Å", "structure": {"cell_A": [[3.785, 4.571, 0.0], [-11.356, 9.142, 0.0], [0.0, 0.0, 50.4]], "symbols": "Ge Se Se Ge Ge Se Se Ge Ge Se Se Ge Ge Se Se Ge Ge Se Se Ge Ge Se Se Ge Ge Se Se Ge Ge Se Se Ge Ge Se Se Ge Ge Se Se Ge Ge Se Se Ge Ge Se Se Ge Ge Se Se Ge Ge Se Se Ge Ge Se Se Ge Ge Se Se Ge Ge Se Se Ge Ge Se Se Ge Ge Se Se Ge Ge Se Se Ge Ge Se Se Ge Ge Se Se Ge Ge Se Se Ge Ge Se Se Ge Ge Se Se Ge Ag Ag Ag Ag Ag Ag Ag Ag Ag Ag Ag Ag Ag Ag Ag Ag Ag Ag Ag Ag Ag Ag Ag Ag Ag Ag Ag Ag Ag Ag Ag Ag Ag Ag Ag Ag Ag Ag Ag Ag Ag Ag Ag Ag Ag Ag Ag Ag Ag Ag Ag Ag Ag Ag Ag Ag Ag Ag Ag Ag", "substrate_atoms": 100, "positions_from_the_learned_potential_A": [[-8.52, 7.39, 6.89], [-10.41, 9.11, 7.11], [-4.73, 11.4, 9.37], [-6.63, 9.69, 9.58], [-8.52, 8.61, 12.41], [-6.62, 11.48, 12.68], [-4.73, 9.19, 14.91], [-6.62, 10.9, 15.17], [-8.52, 7.39, 17.86], [-10.41, 9.09, 18.13], [-4.73, 11.38, 20.36], [-6.62, 9.67, 20.63], [-8.52, 8.61, 23.31], [-6.62, 11.48, 23.58], [-4.73, 9.19, 25.81], [-6.62, 10.9, 26.08], [-8.52, 7.33, 28.82], [-10.42, 9.01, 29.11], [-4.74, 11.29, 31.41], [-6.62, 9.58, 31.61], [-0.95, 7.39, 6.89], [-2.84, 9.11, 7.11], [-0.95, 6.83, 9.37], [-2.84, 5.12, 9.58], [-4.73, 4.04, 12.41], [-2.84, 6.91, 12.68], [-0.95, 4.62, 14.91], [-2.84, 6.33, 15.17], [-0.95, 7.39, 17.86], [-2.84, 9.09, 18.13], [-0.95, 6.81, 20.36], [-2.84, 5.1, 20.63], [-4.73, 4.04, 23.31], [-2.84, 6.91, 23.58], [-0.95, 4.62, 25.81], [-2.84, 6.33, 26.08], [-0.89, 7.48, 28.74], [-2.84, 9.09, 29.06], [-0.87, 6.92, 31.3], [-2.75, 5.18, 31.58], [-4.74, 7.39, 6.89], [-6.63, 9.11, 7.11], [-4.73, 6.83, 9.37], [-2.84, 9.69, 9.58], [-4.73, 8.61, 12.41], [-6.62, 6.91, 12.68], [-4.73, 4.62, 14.91], [-6.62, 6.33, 15.17], [-4.73, 7.39, 17.86], [-6.62, 9.09, 18.13], [-4.73, 6.81, 20.36], [-2.84, 9.67, 20.63], [-4.73, 8.61, 23.31], [-6.62, 6.91, 23.58], [-4.73, 4.62, 25.81], [-6.62, 6.33, 26.08], [-4.72, 7.38, 28.76], [-6.64, 9.04, 29.09], [-4.72, 6.77, 31.37], [-2.81, 9.6, 31.62], [-8.52, 11.96, 6.89], [0.94, 4.54, 7.11], [-8.52, 11.4, 9.37], [-10.41, 9.69, 9.58], [2.84, 4.04, 12.41], [0.95, 2.34, 12.68], [-8.52, 9.19, 14.91], [0.95, 1.75, 15.17], [-8.52, 11.96, 17.86], [0.95, 4.52, 18.13], [-8.52, 11.38, 20.36], [-10.41, 9.67, 20.63], [2.84, 4.04, 23.31], [0.95, 2.34, 23.58], [-8.52, 9.19, 25.81], [0.95, 1.75, 26.08], [-8.53, 11.91, 28.82], [0.99, 4.52, 29.08], [-8.54, 11.28, 31.42], [-10.47, 9.64, 31.62], [-0.95, 2.82, 6.89], [-2.84, 4.54, 7.11], [-0.95, 2.26, 9.37], [0.94, 5.12, 9.58], [-0.95, 4.04, 12.41], [-2.84, 2.34, 12.68], [2.84, 4.62, 14.91], [0.95, 6.33, 15.17], [-0.95, 2.82, 17.86], [-2.84, 4.52, 18.13], [-0.95, 2.23, 20.36], [0.95, 5.1, 20.63], [-0.95, 4.04, 23.31], [-2.84, 2.34, 23.58], [2.84, 4.62, 25.81], [0.95, 6.33, 26.08], [-0.92, 2.88, 28.75], [-2.77, 4.6, 29.06], [-0.92, 2.27, 31.32], [0.97, 5.2, 31.56], [-2.65, 3.72, 43.51], [-1.33, 2.67, 41.14], [0.94, 6.57, 38.8], [-2.47, 3.59, 36.45], [-1.12, 2.56, 34.11], [-3.6, 6.38, 43.51], [-2.28, 5.34, 41.14], [-3.79, 4.67, 38.8], [-3.39, 6.29, 36.46], [-2.1, 5.2, 34.16], [-0.76, 6.0, 43.51], [0.56, 4.96, 41.14], [-0.95, 4.29, 38.8], [-0.56, 5.9, 36.45], [0.77, 4.82, 34.14], [-1.71, 8.67, 43.51], [-0.38, 7.62, 41.14], [-1.9, 6.95, 38.8], [-1.51, 8.56, 36.44], [-0.2, 7.51, 34.07], [-6.44, 6.76, 43.51], [-5.12, 5.72, 41.14], [-2.84, 9.62, 38.8], [-6.24, 6.67, 36.47], [-4.92, 5.64, 34.16], [-7.38, 9.43, 43.51], [-6.06, 8.39, 41.14], [-7.58, 7.72, 38.8], [-7.2, 9.31, 36.46], [-5.88, 8.29, 34.04], [-4.54, 9.05, 43.51], [-3.22, 8.01, 41.14], [-4.74, 7.34, 38.8], [-4.36, 8.93, 36.44], [-3.02, 7.93, 34.04], [-5.49, 11.72, 43.51], [-4.17, 10.67, 41.14], [-5.68, 10.0, 38.8], [-5.29, 11.62, 36.49], [-3.97, 10.57, 34.17], [-10.22, 9.81, 43.51], [-8.9, 8.77, 41.14], [-6.63, 12.67, 38.8], [-10.02, 9.71, 36.46], [-8.71, 8.63, 34.09], [0.19, 3.34, 43.51], [1.51, 2.29, 41.14], [-0.0, 1.62, 38.8], [0.37, 3.23, 36.46], [1.75, 2.19, 34.14], [-8.33, 12.1, 43.51], [-7.01, 11.05, 41.14], [-8.52, 10.38, 38.8], [-8.13, 12.01, 36.48], [-6.81, 10.93, 34.2], [2.08, 5.62, 43.51], [3.4, 4.58, 41.14], [1.89, 3.91, 38.8], [2.28, 5.51, 36.45], [3.64, 4.46, 34.1]], "relaxed_positions_A": [[-8.52, 7.39, 6.89], [-10.41, 9.11, 7.11], [-4.73, 11.4, 9.37], [-6.63, 9.69, 9.58], [-8.52, 8.61, 12.41], [-6.62, 11.48, 12.68], [-4.73, 9.19, 14.91], [-6.62, 10.9, 15.17], [-8.52, 7.39, 17.86], [-10.41, 9.09, 18.13], [-4.73, 11.38, 20.36], [-6.62, 9.67, 20.63], [-8.52, 8.61, 23.31], [-6.62, 11.48, 23.58], [-4.73, 9.19, 25.81], [-6.62, 10.9, 26.08], [-8.52, 7.34, 28.78], [-10.43, 9.01, 29.06], [-4.74, 11.34, 31.35], [-6.61, 9.6, 31.61], [-0.95, 7.39, 6.89], [-2.84, 9.11, 7.11], [-0.95, 6.83, 9.37], [-2.84, 5.12, 9.58], [-4.73, 4.04, 12.41], [-2.84, 6.91, 12.68], [-0.95, 4.62, 14.91], [-2.84, 6.33, 15.17], [-0.95, 7.39, 17.86], [-2.84, 9.09, 18.13], [-0.95, 6.81, 20.36], [-2.84, 5.1, 20.63], [-4.73, 4.04, 23.31], [-2.84, 6.91, 23.58], [-0.95, 4.62, 25.81], [-2.84, 6.33, 26.08], [-0.9, 7.48, 28.71], [-2.85, 9.09, 29.01], [-0.88, 6.95, 31.27], [-2.76, 5.19, 31.57], [-4.74, 7.39, 6.89], [-6.63, 9.11, 7.11], [-4.73, 6.83, 9.37], [-2.84, 9.69, 9.58], [-4.73, 8.61, 12.41], [-6.62, 6.91, 12.68], [-4.73, 4.62, 14.91], [-6.62, 6.33, 15.17], [-4.73, 7.39, 17.86], [-6.62, 9.09, 18.13], [-4.73, 6.81, 20.36], [-2.84, 9.67, 20.63], [-4.73, 8.61, 23.31], [-6.62, 6.91, 23.58], [-4.73, 4.62, 25.81], [-6.62, 6.33, 26.08], [-4.72, 7.38, 28.75], [-6.64, 9.04, 29.04], [-4.72, 6.81, 31.32], [-2.81, 9.62, 31.6], [-8.52, 11.96, 6.89], [0.94, 4.54, 7.11], [-8.52, 11.4, 9.37], [-10.41, 9.69, 9.58], [2.84, 4.04, 12.41], [0.95, 2.34, 12.68], [-8.52, 9.19, 14.91], [0.95, 1.75, 15.17], [-8.52, 11.96, 17.86], [0.95, 4.52, 18.13], [-8.52, 11.38, 20.36], [-10.41, 9.67, 20.63], [2.84, 4.04, 23.31], [0.95, 2.34, 23.58], [-8.52, 9.19, 25.81], [0.95, 1.75, 26.08], [-8.53, 11.91, 28.8], [0.98, 4.51, 29.04], [-8.55, 11.29, 31.37], [-10.47, 9.62, 31.59], [-0.95, 2.82, 6.89], [-2.84, 4.54, 7.11], [-0.95, 2.26, 9.37], [0.94, 5.12, 9.58], [-0.95, 4.04, 12.41], [-2.84, 2.34, 12.68], [2.84, 4.62, 14.91], [0.95, 6.33, 15.17], [-0.95, 2.82, 17.86], [-2.84, 4.52, 18.13], [-0.95, 2.23, 20.36], [0.95, 5.1, 20.63], [-0.95, 4.04, 23.31], [-2.84, 2.34, 23.58], [2.84, 4.62, 25.81], [0.95, 6.33, 26.08], [-0.93, 2.87, 28.73], [-2.78, 4.59, 29.02], [-0.93, 2.27, 31.3], [0.95, 5.2, 31.55], [-2.66, 3.74, 43.57], [-1.34, 2.7, 41.2], [0.93, 6.6, 38.86], [-2.47, 3.61, 36.5], [-1.12, 2.57, 34.14], [-3.61, 6.41, 43.57], [-2.28, 5.36, 41.2], [-3.8, 4.69, 38.86], [-3.4, 6.3, 36.52], [-2.1, 5.23, 34.19], [-0.77, 6.03, 43.57], [0.56, 4.98, 41.2], [-0.96, 4.31, 38.86], [-0.57, 5.9, 36.51], [0.78, 4.85, 34.17], [-1.71, 8.69, 43.57], [-0.39, 7.65, 41.2], [-1.9, 6.98, 38.86], [-1.51, 8.57, 36.5], [-0.21, 7.51, 34.13], [-6.44, 6.79, 43.57], [-5.12, 5.74, 41.2], [-2.85, 9.64, 38.86], [-6.24, 6.68, 36.51], [-4.92, 5.65, 34.19], [-7.39, 9.45, 43.57], [-6.07, 8.41, 41.2], [-7.58, 7.74, 38.86], [-7.19, 9.33, 36.53], [-5.88, 8.31, 34.12], [-4.55, 9.07, 43.57], [-3.23, 8.03, 41.2], [-4.74, 7.36, 38.86], [-4.36, 8.95, 36.5], [-3.02, 7.94, 34.13], [-5.5, 11.74, 43.57], [-4.18, 10.69, 41.2], [-5.69, 10.02, 38.86], [-5.3, 11.63, 36.53], [-3.97, 10.58, 34.19], [-10.23, 9.83, 43.57], [-8.91, 8.79, 41.2], [-6.64, 12.69, 38.86], [-10.02, 9.73, 36.52], [-8.7, 8.66, 34.17], [0.18, 3.36, 43.57], [1.5, 2.31, 41.2], [-0.01, 1.64, 38.86], [0.37, 3.24, 36.5], [1.74, 2.2, 34.18], [-8.34, 12.12, 43.57], [-7.02, 11.08, 41.2], [-8.53, 10.41, 38.86], [-8.14, 12.02, 36.52], [-6.8, 10.94, 34.22], [2.07, 5.64, 43.57], [3.39, 4.6, 41.2], [1.88, 3.93, 38.86], [2.28, 5.53, 36.5], [3.64, 4.49, 34.16]], "largest_force_eV_per_A": 0.009}, "notes_on_the_results": {"known_limit": "Against measurements of liquid metals on crystals with a gap, this method's works of separation did worse than predicting no change. They are those of ideal, clean faces, and can be many times the measured ones, above all on diamond, SiC and nitrides. ", "warnings": ["The calculated cell of GeSe differs in shape from its measured one by over 5%, so the fit and the strains may not be the real crystal's."]}, "run_times": ["structure search with the learned potential PET-MAD and D3 (160 atoms): 182 s on 16 vCPUs (AMD EPYC).", "r²SCAN+rVV10 potentials and edges of a bulk crystal in our DFT code (8 atoms): 7 s on 16 vCPUs (AMD EPYC).", "HSE06 band edges of a bulk crystal in our DFT code (8 atoms): 10 s on 16 vCPUs (AMD EPYC).", "r²SCAN+rVV10 relaxation of a slab in our DFT code, 3 runs (60 to 160 atoms): 75 to 1,257 s each on 16 vCPUs (AMD EPYC, Intel Xeon).", "r²SCAN+rVV10 single point of a slab in our DFT code (160 atoms): 172 s on 60 vCPUs (AMD EPYC).", "r²SCAN+rVV10 single point of a slab in our DFT code, 2 runs (60 to 100 atoms): 60 to 150 s each on 16 vCPUs (AMD EPYC)."]}